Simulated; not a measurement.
{"formula": "RbF", "space_group": "Fm-3m", "property": "the gap in a hybrid that is tuned to an exact condition in this crystal", "method": {"name": "an optimally tuned hybrid, starting from the crystal as relaxed in r²SCAN", "program": "Our DFT code; Quantum ESPRESSO 7.5 and the patched development version 8.0dev_s227 for the tuning; Wannier90 4.0.3", "run_in": "an optimally tuned hybrid with spin–orbit coupling", "in_general": "It is a PBE-based variant of Wing et al.'s hybrid (arXiv:2012.03278). Exact exchange has a share 1/ε∞ at long range. At short range it is tuned until removing an electron from a valence Wannier function costs its level's depth. Elements beyond Ni bring spin–orbit coupling. On 16 simple solids' measured cells, ours missed measured gaps by 0.13 eV on average, 0.4 at worst, allowing for omitted zero-point motion. Quantum ESPRESSO gives the energies, Wannier90 the function, pydefect the images' term and our DFT code the bands. Our own scripts find the share and the function's level and spread, and take spin–orbit coupling and off-mesh edges from a simpler hybrid.", "caveats": ["With r²SCAN's permittivity in place of a hybrid's, this version's gaps lay 0.1 eV under the published method's on average in 16 solids, and 0.3 eV under at most."]}, "notes": ["The crystal as relaxed in r²SCAN was calculated, with no atom moved, in a hybrid based on PBE whose share of exact exchange changes smoothly with the distance between electrons, from one value to another, and is half-way at 1.3 Å. That distance, set by a range parameter of 0.2 per bohr, is held fixed. Quantum ESPRESSO and Wannier90 tuned the share, and our DFT code gave the bands.", "The share at short range was tuned on a Wannier function of the topmost isolated valence bands (3 per formula unit), the one whose mean level was highest in a first trial. Its centre is at F, and its spread is 0.92 Å².", "This is the gap of a rigid lattice. Zero-point motion narrows MgO's by 0.5 eV and LiF's by 1.2 (Miglio et al., arXiv:2011.12765; Engel et al., arXiv:2205.04265)."], "values": {"band_gap_by_the_optimally_tuned_hybrid_in_eV": 10.74, "excess_of_the_least_direct_gap_over_the_band_gap_by_the_optimally_tuned_hybrid_in_eV": 0.14, "tuned_share_of_exact_exchange_at_short_range_in_%": 43.8, "spread_of_the_Wannier_function_that_it's_tuned_on_in_Å²": 0.92}, "structure": {"cell": {"a": 5.636}, "sites": [["Rb", "4a", 0, 0, 0], ["F", "4b", 0.5, 0.5, 0.5]], "relaxed_in": "r²SCAN", "starting_structure": "a measured one from the Crystallography Open Database"}, "notes_on_the_results": {"notes": ["At long range the share is 49.1%, the inverse of the electronic permittivity, which by perturbation theory in r²SCAN is 2.04.", "In exact theory, taking an electron out of the highest filled level costs just that level's depth. A solid's bands are too spread out to show whether a hybrid obeys this, so it is asked of the function. In a cell of 26 atoms, with 1.22 eV added for the hole's periodic images, taking the electron out cost 0.21 eV more than the depth at a share of 40%, and 0.07 eV less than the depth at a share of 45%. A straight line through those gives the tuned share, 43.8%. An error of a tenth in the images' term would move that by 2.2 points.", "Band gap in the tuned hybrid, with spin–orbit coupling: 10.74 eV, indirect, from X to Γ. The least direct gap is 10.88 eV, at Γ. Without the coupling the band gap is the same."]}, "run_times": {"this_calculation": ["Our DFT code, r²SCAN DFPT permittivity and Born charges with their ground state (2 atoms, 6×6×6 k-mesh): 4 s on 4 vCPUs (Intel Xeon 6975P-C).", "pydefect, image-charge correction: 2 s on 4 vCPUs (AMD EPYC).", "Our DFT code, PBE-based global hybrid single point with band energies (2 atoms, 5×5×5 k-mesh, bands at 3 k-points): 3 s on 16 vCPUs (AMD EPYC).", "Our DFT code, range-separated hybrid single point (2 atoms, 5×5×5 k-mesh): 3 s on 16 vCPUs (Intel Xeon).", "Our DFT code, r²SCAN+SOC single point with band energies (2 atoms, 5×5×5 k-mesh, with a search for the band edges over many further k-points): 3 s on 4 vCPUs (AMD EPYC 9R45).", "Our DFT code, PBE-based global hybrid+SOC single point with band energies (2 atoms, 5×5×5 k-mesh, bands at 1 k-point): 7 s on 16 vCPUs (Intel Xeon)."]}}